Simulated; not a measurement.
{"formula": "MnRu2", "space_group": "C2/m", "property": "Bader charges", "method": {"name": "r²SCAN, with Bader's analysis of the density", "program": "our DFT code", "known_error": "In our tests on over 100 crystals, our DFT code's and VASP's mean charges of an element differed by 0.01 e in the median, and by about 0.3 e at most, in perchlorates, where our DFT code's match a calculation with all the electrons."}, "notes": ["Sites are numbered by element in the order of the structure's list, and are given only where an element's atoms differ by 0.05 e or more.", "A Bader charge is not an oxidation state: in a salt it's usually smaller, and in an alloy it also counts how the atoms share the space.", "Our own script averages the atoms' charges, and gives any maximum of the density on a bond between two like atoms of a non-metal or metalloid to those atoms.", "Electrons between the atoms, as in an electride, count as an atom's unless the density has a maximum there.", "The remaining notes are on the crystal's structure and ground state.", "r²SCAN can give a metal moments that are too large, or that the real one lacks, and can choose the wrong order.", "r²SCAN's large moments on Mn made several metals' volumes over 5% too large in our tests."], "caution": "The crystal's structure or ground state is in some doubt; see the notes after the results.", "values": {"mean_charges_e": {"Mn": 0.61, "Ru": -0.3}, "charges_of_unlike_sites_e": {"Ru1": -0.34, "Ru2": -0.27}, "mean_basin_volumes_Å3": {"Mn": 10.6, "Ru": 14.9}}, "structure": {"cell": {"a": 9.666, "b": 2.722, "c": 6.357, "beta": 104.77}, "sites": [["Mn", "4i", 0.0254, 0, 0.3042], ["Ru", "4i", 0.3012, 0, 0.3601], ["Ru", "4i", 0.3593, 0, 0.9707]], "relaxed_in": "r²SCAN", "starting_structure": "a calculated one from the Alexandria database"}, "ground_state": {"method": "r²SCAN", "program": "our DFT code", "energy_above_hull_meV_per_atom": 26, "magnetic_order": "antiferromagnetic"}, "notes_on_the_results": {"notes": ["The remaining notes are on the crystal's structure and ground state.", "In its magnetic order, a distortion strains the crystal by up to 0.3% and shifts atoms by up to 0.02 Å, which is averaged out in the structure that is given."]}, "run_times": {"this_property": ["Our DFT code, r²SCAN single point with Bader charges (12 atoms, 540 k-points, spin-polarised): 96 s on 16 vCPUs (Intel Xeon)."]}}